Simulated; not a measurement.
{"formula": "Ba9Ta2(N3)N9", "space_group": "P-1", "property": "orbital make-up of the electronic states", "method": {"name": "r²SCAN, with Löwdin's projections of the states", "program": "our DFT code", "known_error": "In our tests on 61 crystals, our DFT code and VASP agreed within 0.05 eV on a centre and 1 point on a share nine times in ten, but another choice of orbitals often changes a share by 10 to 60% of itself, and typically moves a centre by 0.1 eV, or by 0.3 for an early metal's d and 0.7 for a metal's p."}, "notes": ["Our DFT code projects the states on free atoms' orbitals, made orthogonal by Löwdin's method, and our own script averages over energy, so counts and shares are approximate.", "A shell's centre is the mean energy of the middle 80% of its filled states, over all its element's atoms, and its marks are the means around their 10% and 90% points. Its count includes its share of the bonds, so a formally empty shell has one too.", "What a shell has below the lowest energy that is counted, as in the 2s bands of N, O and F, is left out, so its count can be short.", "Energies are from the valence-band top, and states are counted down to −12 eV, or −17 for Ba 5p. A shell may have gaps between its marks, so its centre is a mean and needn't be a level. Weight in a distant band can pull a mark far out, and the centre too.", "The shares of the highest filled and the lowest empty state are means over any states that are degenerate with them. Those within 0.3 eV can differ, since a flatter band nearby can outweigh that state.", "The rest of the states lies in shells that aren't named, such as most elements' outer s, or in no orbital, as between the atoms. Most metals' empty p shells aren't projected on, so their neighbours' counts and shares take in part of that weight.", "The empty d shell of Ba is projected on for the shares, and not for the counts.", "The d shell of Ba is wide enough to take in part of the neighbours' states, so its weight in the filled states can be too high.", "These states are calculated without spin–orbit coupling, which would split Ba 5p and Ta 5d.", "The remaining notes are on the crystal's structure and ground state.", "r²SCAN makes azides too stable beside N₂. So an azide can seem stable though the real one would release energy by giving off N₂.", "The gap in r²SCAN is typically 20 to 30% too narrow, by our tests."], "values": {"filled_shells": {"Ba 5p": {"electrons_per_atom": 5.9, "centre_eV": -12.47, "lower_mark_eV": -13.9, "upper_mark_eV": -11.2}, "Ta 5d": {"electrons_per_atom": 3.2, "centre_eV": -2.41, "lower_mark_eV": -7.3, "upper_mark_eV": -1.9}, "N 2p": {"electrons_per_atom": 4.2, "centre_eV": -1.9, "lower_mark_eV": -7.4, "upper_mark_eV": -0.3}}, "shares_within_0.3_eV_of_the_valence_band_top_percent": {"N 2p": 74, "Ba 5d": 17, "Ta 5d": 1, "the rest": 8}, "shares_within_0.3_eV_of_the_conduction_band_bottom_percent": {"N 2p": 58, "Ba 5d": 32, "Ta 5d": 1, "the rest": 9}, "shares_of_the_highest_filled_state_percent": {"N 2p": 77, "Ba 5d": 14, "Ta 5d": 1, "the rest": 8}, "shares_of_the_lowest_empty_state_percent": {"Ba 5d": 48, "N 2p": 45, "Ta 5d": 2, "the rest": 6}}, "structure": {"cell": {"a": 8.075, "b": 9.689, "c": 12.735, "alpha": 76.99, "beta": 85.94, "gamma": 88.34}, "sites": [["Ba", "2i", 0.0118, 0.1652, 0.0863], ["Ba", "2i", 0.031, 0.8775, 0.3741], ["Ba", "2i", 0.0438, 0.5752, 0.2358], ["Ba", "2i", 0.2329, 0.8007, 0.6499], ["Ba", "2i", 0.2446, 0.4813, 0.4991], ["Ba", "2i", 0.3274, 0.9105, 0.1209], ["Ba", "2i", 0.4765, 0.2449, 0.1249], ["Ba", "2i", 0.4878, 0.4374, 0.7653], ["Ba", "2i", 0.4916, 0.1196, 0.6097], ["Ta", "2i", 0.2285, 0.1389, 0.84], ["Ta", "2i", 0.2375, 0.197, 0.3783], ["N", "2i", 0.0056, 0.8635, 0.116], ["N", "2i", 0.0491, 0.3227, 0.4084], ["N", "2i", 0.1787, 0.5739, 0.8868], ["N", "2i", 0.2281, 0.1216, 0.2469], ["N", "2i", 0.2319, 0.5524, 0.9728], ["N", "2i", 0.2368, 0.0305, 0.497], ["N", "2i", 0.2521, 0.2936, 0.7111], ["N", "2i", 0.2856, 0.69, 0.324], ["N", "2i", 0.2901, 0.535, 0.0572], ["N", "2i", 0.2927, 0.9559, 0.8038], ["N", "2i", 0.3569, 0.177, 0.9555], ["N", "2i", 0.4447, 0.2985, 0.378]], "relaxed_in": "r²SCAN", "starting_structure": "a calculated one from the Alexandria database"}, "ground_state": {"method": "r²SCAN", "program": "our DFT code", "energy_above_hull_meV_per_atom": 44, "magnetic_order": "none"}, "notes_on_the_results": {"notes": ["The highest energy at which Ba 5p holds most of the states is −11.01 eV, and the next band begins 0.70 eV above that."]}, "run_times": {"this_property": ["Our DFT code, r²SCAN single point with density of states, 2 runs (46 atoms, 3×3×3 k-mesh, 210-point k-mesh for the density of states): 5.5 to 12 min each on 16 vCPUs.", "Of these, the runs added for the analysis of the shells (methods run: r²SCAN) used 3.2 vCPU-hours.", "Of these, the runs added for the analysis of the band edges (methods run: r²SCAN) used 89 vCPU-minutes.", "A calculation may also rest on runs that weren't added for it."]}}